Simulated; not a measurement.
{"formula": "K8HBr3Cl4", "space_group": "R-3m", "property": "spin–orbit splittings at the band edges", "method": {"name": "r²SCAN with spin–orbit coupling", "program": "dft", "known_error": "In our tests on 11 semiconductors with no atom heavier than tellurium, r²SCAN's split-off energies were typically 5% under the measured ones (in Carrier and Wei, arXiv:cond-mat/0403409), while its gaps are usually too narrow, and its spin splittings have had only one test against measurement (Sakano et al., arXiv:1205.3005)."}, "notes": ["The bands, and so the gap, were made self-consistent with spin–orbit coupling, with no atom moved.", "The crystal has an inversion, which with time reversal keeps every level twofold, so no band's spins are split.", "Coordinates of k are in the reciprocal axes of the conventional cell.", "The remaining notes are on the crystal's structure and ground state.", "The gap in r²SCAN+rVV10 is typically 20 to 30% too narrow, by our tests."], "structure": {"cell": {"a": 8.938, "c": 21.878}, "sites": [["K", "6c", 0, 0, 0.2457], ["K", "18h", 0.1607, 0.8393, 0.0844], ["H", "3a", 0, 0, 0], ["Br", "9e", 0.5, 0, 0], ["Cl", "3b", 0, 0, 0.5], ["Cl", "9d", 0.5, 0, 0.5]], "relaxed_in": "r²SCAN+rVV10", "starting_structure": "a calculated one from the Alexandria database"}, "values": {"r²SCAN_gap_without_the_coupling_eV": 4.11, "r²SCAN_gap_with_the_coupling_eV": 4.11, "valence_top_at": "near k = (0.25, 0.42, 0.58)", "conduction_bottom_at": "Γ", "valence_spin_splitting_meV": 0, "valence_spin_splitting_coefficient_α_eV_Å": 0, "conduction_spin_splitting_meV": 0, "conduction_spin_splitting_coefficient_α_eV_Å": 0}, "ground_state": {"method": "r²SCAN+rVV10", "program": "dft", "energy_above_hull_meV_per_atom": 18, "magnetic_order": "none"}, "notes_on_the_results": {"notes": ["Without the coupling, neither edge is a threefold level that lies clear of the other bands, so no split-off energy is given."]}, "run_times": {"this_property": ["r²SCAN single point, 2 runs (16 atoms): 5 s (3×3×3 k-mesh) and 29 s (108 k-points) on 4 vCPUs.", "r²SCAN single point with band energies (16 atoms, 3×3×3 k-mesh, bands at 36 k-points): 19 s on 16 vCPUs (Intel Xeon).", "r²SCAN single point with band energies (16 atoms, 3×3×3 k-mesh, bands at 17 k-points): 17 s on 4 vCPUs (Intel Xeon).", "r²SCAN+SOC single point with band energies (16 atoms, 3×3×3 k-mesh, with a search for the band edges over many further k-points): 18 s on 16 vCPUs (Intel Xeon).", "Together these used 13 vCPU-minutes."]}}